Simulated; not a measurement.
{"material": "amorphous Si₂₈Sr₂₆Al₂₃Zr₂₃ oxynitride with 44% N", "nominal_atomic_percent": {"Al": 9.86, "N": 25.13, "O": 31.99, "Si": 12.01, "Sr": 11.15, "Zr": 9.86}, "how_its_cells_were_made": "The learned potential PET-MAD-S 1.6 cooled 6 melts of about 102 atoms (starting temperature 4100 to 4400 K) at 90 to 97 K/ps, with its pressure corrected to DFT's, to 45% of their starting temperature, and then to 300 K in a few ps. VASP, in r²SCAN+rVV10 without spin, then relaxed each glass's atoms and volume at 0 K. Springs kept the hot anions from pairing. So fast a quench leaves more disorder than a real glass has, and the composition may really crystallise or unmix.", "cell": "Number 1 of 6. One cell's values scatter about the glass's.", "atoms_in_the_cell": {"Al": 10, "N": 26, "O": 33, "Si": 13, "Sr": 11, "Zr": 10}, "structure": {"method": "A learned potential's quench, last relaxed in r²SCAN+rVV10 by our DFT code.", "cubic_cell_side_angstrom": 11.311, "positions_angstrom": {"Al": [[1.38, 11.19, 2.44], [3.47, 10.08, 1.06], [4.82, 0.39, 6.51], [6.38, 5.54, 10.35], [5.39, 6.53, 6.24], [9.18, 5.12, 9.11], [1.32, 9.98, 10.02], [9.09, 5.71, 4.0], [2.31, 1.65, 11.21], [3.63, 2.76, 6.7]], "N": [[4.88, 9.38, 11.29], [2.21, 8.97, 11.28], [5.09, 4.73, 9.29], [7.69, 9.01, 0.09], [8.35, 3.82, 7.99], [0.29, 2.68, 5.5], [1.98, 0.93, 3.86], [9.95, 10.77, 4.8], [6.44, 9.26, 8.87], [2.73, 3.58, 8.09], [5.4, 2.22, 6.7], [3.86, 5.86, 6.9], [2.59, 6.03, 9.42], [11.24, 2.78, 8.71], [2.75, 0.5, 1.27], [11.27, 0.05, 7.28], [2.05, 9.38, 2.61], [8.82, 1.41, 6.65], [10.71, 4.87, 10.2], [1.94, 0.43, 9.84], [10.79, 9.56, 10.08], [8.9, 4.26, 5.27], [9.44, 6.1, 7.44], [0.86, 5.93, 7.13], [9.31, 1.77, 3.01], [8.87, 9.99, 7.26]], "O": [[0.95, 2.87, 11.24], [4.5, 11.05, 4.89], [5.71, 7.13, 10.65], [5.45, 6.46, 4.45], [5.99, 4.24, 0.22], [8.05, 5.9, 10.15], [7.4, 5.46, 3.03], [10.0, 4.92, 2.67], [1.56, 9.16, 8.36], [2.96, 1.1, 6.82], [2.47, 7.99, 5.57], [6.79, 5.54, 6.5], [4.23, 10.39, 7.61], [0.19, 7.53, 1.6], [1.14, 3.56, 3.24], [2.73, 6.89, 1.31], [11.07, 8.21, 6.46], [6.81, 0.47, 0.68], [6.39, 8.26, 2.9], [4.03, 8.08, 8.68], [10.7, 6.29, 4.85], [6.16, 2.34, 9.72], [7.67, 0.36, 9.13], [3.04, 3.18, 5.04], [5.53, 8.3, 6.46], [4.75, 10.42, 2.35], [10.93, 10.97, 2.27], [8.24, 7.29, 4.4], [6.53, 11.12, 6.91], [9.56, 2.39, 11.02], [5.41, 2.23, 2.98], [8.37, 10.47, 2.74], [3.83, 2.57, 10.87]], "Si": [[9.74, 0.01, 6.38], [8.29, 5.02, 6.72], [9.64, 0.14, 3.25], [1.67, 8.2, 1.43], [10.82, 3.12, 10.38], [5.12, 3.41, 10.37], [1.63, 2.47, 4.43], [6.3, 8.7, 10.54], [7.48, 10.44, 8.1], [6.82, 6.87, 3.59], [3.72, 5.03, 8.38], [5.07, 9.03, 7.86], [10.75, 6.61, 6.48]], "Sr": [[5.02, 0.29, 10.06], [7.54, 2.68, 1.31], [7.52, 9.67, 5.04], [9.64, 7.54, 11.24], [9.23, 11.29, 11.11], [1.91, 10.49, 5.73], [4.16, 8.65, 3.96], [2.07, 5.46, 4.96], [0.78, 5.04, 1.28], [10.88, 8.58, 3.83], [6.21, 3.7, 4.62]], "Zr": [[7.12, 2.05, 7.89], [1.06, 4.76, 8.77], [10.73, 9.47, 8.1], [6.7, 10.06, 1.56], [2.32, 7.47, 7.47], [3.59, 7.46, 10.71], [1.39, 1.36, 8.17], [4.08, 0.87, 3.16], [10.09, 2.89, 6.9], [10.32, 3.26, 3.8]]}}, "density": {"method": "The volume that VASP's r²SCAN+rVV10 gave after the learned potential's quench.", "known_error": "It was 4% from the measured density (root mean square) in 45 oxide glasses and dense films.", "g_per_cm3": 3.91}, "thermal_conductivity": {"method": "Calculated by the harmonic theory of Allen and Feldman, in r²SCAN+rVV10 without spin, by our plane-wave PAW DFT code. That relaxed the cell's atoms again at its volume, to 0.003 eV/Å, and found its force constants by perturbation theory, at 500 eV and Γ. They were interpolated to 4×4×4 wavevectors, with the long-ranged forces of the Born charges. A mode's diffusivity sums its couplings to the others by the heat flux, and we gave that sum's delta function a Gaussian's standard deviation of 1.3 meV, which is four spacings of the lower half of the modes. The modes have Bose–Einstein statistics, and the structure is frozen at every temperature. Anharmonicity, the long free paths of sound waves, any electrons' heat and a film's interfaces are left out.", "known_error": "It usually reads low, and it failed its check on films. For about 55 bulk oxide glasses at room temperature, it gave a median 0.8 of the measured value, and 0.65 to 1.1 for eight in ten. About a quarter of those were measured as diffusivities, which we multiplied by our own heat capacities. For 19 oxide and nitride films the median was 0.8 too, but that range was 0.5 to 1.6, and it predicted the changes between one laboratory's films no better than assuming none. In–Zn and In–Ga–Zn oxides read 0.45 to 0.75, and no oxide of Hf or Zr could be checked. Other temperatures are nearly unchecked, and the cold values can be much lower still, as Si₃N₄'s was at 100 K.", "at_300_k_w_per_m_k": 0.689, "along_x_y_and_z_at_300_k_w_per_m_k": [0.756, 0.734, 0.578], "by_temperature_w_per_m_k": {"100 K": 0.35, "150 K": 0.479, "200 K": 0.571, "250 K": 0.639, "300 K": 0.689, "400 K": 0.756, "500 K": 0.795, "600 K": 0.819}}, "dielectric_response": {"method": "Perturbation theory in r²SCAN+rVV10 by our DFT code, on a shifted 2×2×2 mesh, with the ions' part from the harmonic modes at Γ. One soft mode can dominate that part in a cell.", "known_error": "These weren't themselves checked against measurements. In 356 oxide cells both constants were a median 2% above those of a method in VASP, whose static constant erred by about 25% against measured oxides. That one was 1.6 to 1.8 times too high for five of nine films with much La or Zr, and only 0.4 to 0.6 of the four highest measured constants, those of Nb₂O₅, SrTa₂O₆, LaLuO₃ and a bismuth borate.", "electronic_dielectric_constant": 3.79, "static_dielectric_constant": 12.6, "mean_born_charges_e": {"Al": 2.68, "N": -2.54, "O": -2.11, "Si": 3.01, "Sr": 2.55, "Zr": 4.18}}, "run_times": ["r²SCAN+rVV10 relaxation, perturbation theory with a field and Allen–Feldman sums in our DFT code (103 atoms): 523 s on 16 vCPUs (AMD EPYC)."]}